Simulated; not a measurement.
{"formula": "NiPtZnAl", "space_group": "P4mm", "property": "electric field gradients and quadrupole couplings", "method": {"name": "r²SCAN", "program": "our DFT code", "known_error": "These runs use's own PAW data, which differ from the ground state's."}, "notes": ["The gradients are for atoms at rest. Vzz is the tensor's principal value of largest size. A coupling is the size of eQVzz/h, for the isotope's tabulated quadrupole moment Q (Stone, IAEA, INDC(NDS)-0833, 2021).", "Spin–orbit coupling is left out, which can move the gradients at and beside Pt. In our tests it moved some heavy elements' by next to nothing, and Bi's in Bi₂Se₃ by over half.", "We haven't compared a gradient at Pt with measurement, so the known error doesn't cover it."], "caution": "Some of these results are doubtful; see the notes after them.", "structure": {"cell": {"a": 2.858, "c": 6.347}, "sites": [["Ni", "1a", 0, 0, 0], ["Pt", "1a", 0, 0, 0.4813], ["Zn", "1b", 0.5, 0.5, 0.7653], ["Al", "1b", 0.5, 0.5, 0.221]], "relaxed_in": "r²SCAN", "starting_structure": "a calculated one from the Alexandria database"}, "values": {"sites": {"Ni": {"Vzz_1e21_V_per_m2": -0.17, "asymmetry": 0.0, "isotope": "61Ni", "quadrupole_coupling_size_MHz": 0.654, "highest_NQR_line_MHz": 0.327}, "Pt": {"Vzz_1e21_V_per_m2": 8.84, "asymmetry": 0.0, "Vzz_axis": "along c"}, "Zn": {"Vzz_1e21_V_per_m2": -1.28, "asymmetry": 0.0, "isotope": "67Zn", "quadrupole_coupling_size_MHz": 3.78, "highest_NQR_line_MHz": 1.13}, "Al": {"Vzz_1e21_V_per_m2": -0.28, "asymmetry": 0.0, "isotope": "27Al", "quadrupole_coupling_size_MHz": 0.981, "highest_NQR_line_MHz": 0.294}}}, "ground_state": {"method": "r²SCAN", "program": "our DFT code", "energy_above_hull_meV_per_atom": 35, "magnetic_order": "none"}, "notes_on_the_results": {"notes": ["By Löwdin's projections in our DFT code, Pt's d orbitals hold 9.16 electrons, and dxy + dx²−y² − (dxz + dyz)/2 − dz² is −0.04, with z along the axis of Vzz. These counts move charge from anions to cations, so they compare only between sites with like neighbours, and to about 0.03 electron. A positive imbalance makes Vzz more positive, but uneven p orbitals, which aren't counted, often outweigh it.", "The gradient at Pt is what is left of large parts that cancel.", "The gradient at Ni is less sure than the known error says. In our repeats of gradients over 0.3 × 10²¹ V/m² that passed our other checks, our DFT code's and VASP's sizes differed by over a quarter at 17 of 48 sites of Ni, against 4% of the sites of most other elements.", "At Ni, Zn and Al, a coarser mesh of k-points may change the gradient by up to a quarter, or by 0.04 × 10²¹ V/m² where it is small."]}, "run_times": {"this_property": ["Our DFT code, r²SCAN single point with electric field gradients (4 atoms, 18,816 k-points): 84 s on 4 vCPUs (Intel Xeon).", "Our DFT code, r²SCAN single point with electric field gradients on a coarser k-mesh as a check (4 atoms, 7,056 k-points): 20 s on 4 vCPUs (Intel Xeon).", "Our DFT code, r²SCAN single point (4 atoms, 4,046 k-points): 50 s on 4 vCPUs (Intel Xeon).", "Together these used 10 vCPU-minutes."]}}